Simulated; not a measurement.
{"formula": "BaSrPdZn", "space_group": "R3m", "property": "electric field gradients and quadrupole couplings", "method": {"name": "r²SCAN+rVV10", "program": "our DFT code", "known_error": "In our tests on 74 crystals, 83 quadrupole couplings of various elements lay typically 10% from the measured ones, and within 25% four times in five, though small ones can be far off."}, "notes": ["The gradients are for atoms at rest. Vzz is the tensor's principal value of largest size. A coupling is the size of eQVzz/h, for the isotope's tabulated quadrupole moment Q (Stone, IAEA, INDC(NDS)-0833, 2021).", "The gradient at Pd is what is left of large parts that cancel. In our repeats of gradients over 0.3 × 10²¹ V/m² that passed our other checks, our DFT code's and VASP's sizes differed by over a quarter at 3 of 36 sites of Pd and 12 of 55 of Pt."], "caution": "Some of these results are doubtful; see the notes after them.", "values": {"sites": {"Ba": {"Vzz_1e21_V_per_m2": -5.26, "asymmetry": 0.0, "isotope": "137Ba", "quadrupole_coupling_size_MHz": 30.0, "highest_NQR_line_MHz": 15.0}, "Sr": {"Vzz_1e21_V_per_m2": -0.1, "asymmetry": 0.0, "isotope": "87Sr", "quadrupole_coupling_size_MHz": 0.751, "highest_NQR_line_MHz": 0.125}, "Pd": {"Vzz_1e21_V_per_m2": 6.83, "asymmetry": 0.0, "isotope": "105Pd", "quadrupole_coupling_size_MHz": 109, "highest_NQR_line_MHz": 32.7}, "Zn": {"Vzz_1e21_V_per_m2": 7.42, "asymmetry": 0.0, "Vzz_axis": "along c", "isotope": "67Zn", "quadrupole_coupling_size_MHz": 21.9, "highest_NQR_line_MHz": 6.56}}}, "structure": {"cell": {"a": 4.461, "c": 24.303}, "sites": [["Ba", "3a", 0, 0, 0], ["Sr", "3a", 0, 0, 0.1708], ["Pd", "3a", 0, 0, 0.4221], ["Zn", "3a", 0, 0, 0.7564]], "relaxed_in": "r²SCAN+rVV10", "starting_structure": "a calculated one from the Alexandria database"}, "ground_state": {"method": "r²SCAN+rVV10", "program": "our DFT code", "energy_above_hull_meV_per_atom": 0, "magnetic_order": "none"}, "notes_on_the_results": {"notes": ["At Ba, Sr and Pd, a coarser mesh of k-points may change the gradient by up to a quarter, or by 0.04 × 10²¹ V/m² where it is small."]}, "run_times": {"this_property": ["Our DFT code, r²SCAN+rVV10 single point with electric field gradients, 2 runs (4 atoms): 15 s (2,916 k-points) and 31 s (8,000 k-points) on 16 vCPUs (AMD EPYC)."]}}